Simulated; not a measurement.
{"formula": "MnFeZn", "space_group": "I4mm", "property": "magnetic ground state among collinear orders", "method": {"name": "r²SCAN", "program": "dft", "known_error": "On metals of V to Ni other than oxides and halides in our tests, it told rightly whether a magnet has a net moment or is an antiferromagnet in 82 of 96, made strong magnets' net moments 14% too large on average, and gave moments to 13 of 22 that have no magnetic order. Its competing phases and elements may have used any of our builds. Put on one zero, their energies agreed within 0.13 meV per atom in nine of ten, but about one magnetic run in fifty ended in another state."}, "notes": ["The moments are spins alone, and a site's is that within a sphere whose radius is about 0.4 of its atom's shortest bond.", "Moments that are too large can reverse the polarisation's sign, as they do in iron.", "r²SCAN puts the magnetic metals Cr, Fe and Co too low in energy beside many of their compounds, so one that has been made can seem unstable, most of all where that element is among its competing phases.", "In our tests r²SCAN made most magnetic metals' net moments too large, a few by over half. A weak moment can be several times too large, and even a large one may not be real.", "r²SCAN's large moments on Mn made several metals' volumes over 5% too large in our tests."], "caution": "Some of these results are doubtful; see the notes after them.", "values": {"magnetic_order": "ferromagnetic", "kind_of_order_is_decided_in_this_method": true, "net_moment_μB_per_formula_unit": 6.29, "magnetisation_T": 1.84, "site_moments_μB": {"Mn": 3.63, "Fe": 2.86, "Zn": -0.09}, "spin_polarisation_at_fermi_level_percent": -35, "list_of_orders": [{"order": "parallel spins", "energy_meV_per_magnetic_atom": 0}, {"order": "spins opposed in none of the Mn–Mn pairs at 2.60 Å, none of the Fe–Mn pairs at 2.68 Å and all at 3.96 Å", "energy_meV_per_magnetic_atom": 12.9}, {"order": "spins opposed in all of the Mn–Mn pairs at 2.60 Å, half of the Fe–Mn pairs at 2.68 Å and half at 3.96 Å", "energy_meV_per_magnetic_atom": 36}, {"order": "Fe opposed to Mn (spins opposed in none of the Mn–Mn pairs at 2.60 Å, all of the Fe–Mn pairs at 2.68 Å and all at 3.96 Å)", "energy_meV_per_magnetic_atom": 133}]}, "structure": {"cell": {"a": 2.602, "c": 11.803}, "sites": [["Mn", "2a", 0, 0, 0], ["Fe", "2a", 0, 0, 0.3354], ["Zn", "2a", 0, 0, 0.6722]], "relaxed_in": "r²SCAN", "starting_structure": "a calculated one from the Alexandria database"}, "ground_state": {"method": "r²SCAN", "program": "dft", "energy_above_hull_meV_per_atom": 79}, "notes_on_the_results": {"notes": ["By their coarse meshes of k-points, the list's energies can be several meV off.", "The polarisation is averaged over about 0.1 eV, and is negative since it favours the minority spin.", "This is the lowest state found from 15 collinear starts. The list's distances and energies, per Mn or Fe atom, are from rougher runs with fewer k-points, on the structure relaxed from parallel spins. With the two compared states relaxed and with the full k-points, the best other state lies 10.5 meV per Mn or Fe atom higher. The list leaves out further states, from +109 up."]}}